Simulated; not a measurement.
{"formula": "NbVO5", "space_group": "P4/nmm", "property": "surface energy and band edges", "of": {"face": "(1 0 2)", "termination": "O (out of VO3), with O at 0.58 Å, half a plane of O at 1.39 Å, Nb at 1.69 Å, VO3 at 1.95 Å, O at 2.54 Å, VO2 (out of VO3) at 2.84 Å and Nb at 3.09 Å beneath it as cut"}, "method": {"name": "r²SCAN on a slab, with HSE06 for the band edges that are marked so", "program": "dft", "known_error": "In our tests on ten faces, ionisation energies were on average 0.4 eV off in HSE06 and 0.8 in r²SCAN, and up to 1.1 and 1.7 too low (MgO), and seven faces' affinities 0.3 and 0.4 eV off on average, and up to 0.9 and 1.2; the surface energy is untested."}, "notes": ["The cut isn't flat, but goes round some atoms.", "The cut breaks 6.3 Nb–O (1.99 to 2.33 Å) bonds per nm², for the two new faces together.", "The slab is bare and stoichiometric. A learned potential (PET-OMat) chose its cut and starting positions, from which r²SCAN relaxed it, with its middle held. A reconstruction may have been missed.", "The remaining notes are on the crystal's structure and ground state.", "In our tests on thirteen oxides of pentavalent V, the gap in r²SCAN was from 13% narrower than the measured one to 30% wider, and more often wider."], "caution": "The crystal's structure or ground state is in some doubt; see the notes after the results.", "structure": {"origin_choice": 2, "cell": {"a": 6.763, "c": 4.1}, "sites": [["Nb", "2c", 0.25, 0.25, 0.3038], ["V", "2a", 0.75, 0.25, 0], ["O", "2c", 0.25, 0.25, 0.7348], ["O", "8i", 0.25, 0.5416, 0.2336]], "relaxed_in": "r²SCAN", "starting_structure": "a calculated one from the Materials Project", "slab": {"atoms": 126, "thickness_A": 17.7, "surface_cell": {"a": 6.76, "b": 14.13, "gamma": 90.0}}}, "values": {"surface_energy_J_per_m2": 0.51, "ionisation_energy_eV": 8.86, "electron_affinity_eV": 6.76, "ionisation_energy_hse06_eV": 9.6, "electron_affinity_hse06_eV": 6.53, "gap_at_face_eV": 2.1, "tensile_surface_stress_averaged_over_directions_N_per_m": 1.0, "outer_atoms_move_out_from_slab_middle_A": {"O": 0.05}}, "ground_state": {"method": "r²SCAN", "program": "dft", "energy_above_hull_meV_per_atom": 8, "magnetic_order": "none"}, "notes_on_the_results": {"notes": ["The remaining notes are on the crystal's structure and ground state.", "The crystal lies 8 meV per atom above another structure of this formula, one from the Materials Project in space group P2_1/c."]}, "run_times": {"this_property": ["The learned potential PET-OMat, first guess at the structure, which DFT may not use (14 atoms): 13 s on 4 vCPUs (Intel Xeon).", "The learned potential PET-OMat, screening and relaxations of candidate slabs, 3 runs (at most 128 atoms): from 2.5 min (1 face) to 8.2 min (13 faces) on 16 vCPUs, summing to 14 min.", "r²SCAN relaxation in a fixed cell, 2 runs (cell with vacuum): 16 s (42 atoms, 9 k-points, 6 steps) and 62 s (84 atoms, 6 k-points, 7 steps) on 16 vCPUs (Intel Xeon).", "r²SCAN single point, 3 runs: from 5 s (14 atoms, 54 k-points) to 20 s (42 atoms, 9 k-points, cell with vacuum) on 4 vCPUs, summing to 41 s.", "r²SCAN single point (84 atoms, 6 k-points, cell with vacuum): 33 s on 16 vCPUs (AMD EPYC).", "r²SCAN relaxation in a fixed cell, 4 runs (cell with vacuum, 6 steps): from 13 s (70 atoms, 9 k-points) to 69 s (126 atoms, 6 k-points) on 16 vCPUs (AMD EPYC), summing to 2.2 min.", "r²SCAN single point, 5 runs (cell with vacuum): from 11 s (70 atoms, 9 k-points) to 50 s (126 atoms, 6 k-points) on 16 vCPUs (AMD EPYC), summing to 1.9 min.", "r²SCAN single point, 3 runs: from 7 s (14 atoms, 63 k-points) to 23 s (42 atoms, 4 k-points, cell with vacuum) on 4 vCPUs (AMD EPYC), summing to 45 s.", "r²SCAN single point with band energies, 3 runs (cell with vacuum): from 15 s (70 atoms, 9 k-points, bands at 10 k-points) to 1.7 min (126 atoms, 6 k-points, bands at 14 k-points) on 16 vCPUs (AMD EPYC), summing to 2.8 min.", "r²SCAN single point with band energies, 2 runs (14 atoms, bands at 1 k-point): 7 s (54 k-points) and 7 s (45 k-points) on 4 vCPUs (AMD EPYC).", "HSE06 single point with band energies (14 atoms, 54 k-points, bands at 4 k-points): 14 s on 16 vCPUs (AMD EPYC).", "HSE06 single point, 3 runs (cell with vacuum): from 34 s (42 atoms, 4 k-points) to 76 s (84 atoms, 2 k-points) on 16 vCPUs (AMD EPYC), summing to 2.5 min.", "Together these used 6.9 vCPU-hours.", "These runs were for 3 cuts of its faces together."]}}